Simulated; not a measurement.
{"material": "amorphous Si₁₃Se₈₇", "nominal_atomic_percent": {"Se": 87.0, "Si": 13.0}, "how_its_cells_were_made": "A learned potential (a NEP) cooled 6 melts of about 100 atoms (starting temperature 1200 K) at 0.7 K/ps, under 0.3 GPa, and another, PET-MAD, annealed them. VASP, in r²SCAN+rVV10 without spin, then relaxed each glass's atoms and volume at 0 K. The melts were cooled under a load, which was chosen to bring six trial glasses near their measured densities. So fast a quench leaves more disorder than a real glass has, and the composition may really crystallise or unmix.", "cell": "Number 4 of 6. One cell's values scatter about the glass's.", "atoms_in_the_cell": {"Se": 87, "Si": 13}, "structure": {"method": "A learned potential's quench, last relaxed in r²SCAN+rVV10 by our DFT code.", "cubic_cell_side_angstrom": 14.672, "positions_angstrom": {"Se": [[5.35, 5.45, 6.59], [0.09, 1.12, 13.79], [12.85, 4.76, 5.3], [1.78, 12.88, 9.23], [6.87, 5.04, 12.53], [5.68, 7.42, 9.16], [3.9, 3.04, 0.82], [0.63, 14.65, 11.75], [4.04, 12.06, 2.43], [0.96, 12.61, 7.07], [1.19, 1.3, 6.58], [2.1, 4.47, 12.54], [9.79, 5.91, 3.59], [9.45, 5.09, 9.93], [13.65, 3.04, 1.81], [1.84, 0.68, 2.81], [3.57, 9.86, 14.21], [8.65, 9.3, 4.05], [7.06, 7.54, 0.6], [0.08, 3.87, 11.43], [6.03, 13.86, 12.86], [1.65, 4.07, 3.83], [10.72, 1.44, 3.67], [8.35, 14.42, 12.75], [10.99, 9.82, 7.23], [4.58, 10.61, 7.53], [6.07, 8.01, 11.43], [6.9, 2.82, 13.18], [10.71, 1.8, 0.12], [0.67, 10.27, 7.14], [4.8, 4.04, 10.12], [8.32, 1.73, 11.56], [0.88, 2.91, 8.24], [8.28, 14.09, 1.56], [9.72, 8.9, 10.5], [1.74, 9.36, 5.2], [13.86, 1.43, 5.29], [3.95, 5.99, 1.94], [4.55, 1.77, 7.48], [8.47, 12.84, 7.06], [11.72, 6.13, 12.47], [4.94, 0.92, 0.95], [8.26, 3.64, 8.5], [2.63, 7.95, 13.24], [12.47, 10.56, 1.26], [13.06, 4.23, 12.96], [9.15, 8.73, 8.19], [0.9, 12.23, 14.53], [12.33, 1.2, 8.48], [3.78, 12.6, 4.72], [14.6, 9.16, 10.95], [11.75, 1.11, 10.78], [2.07, 4.81, 7.5], [13.1, 13.99, 2.06], [7.59, 10.49, 13.35], [0.31, 8.34, 13.12], [8.42, 6.15, 13.99], [11.82, 9.44, 14.0], [2.7, 8.07, 2.38], [10.53, 8.05, 3.17], [4.29, 0.95, 9.74], [13.03, 12.42, 9.76], [0.75, 6.97, 1.49], [11.53, 7.15, 14.59], [7.54, 4.52, 6.46], [3.37, 5.69, 11.04], [7.77, 3.09, 2.19], [12.07, 13.0, 6.14], [9.65, 11.41, 3.95], [14.65, 7.29, 9.52], [9.63, 13.2, 9.1], [5.07, 9.1, 4.0], [7.16, 14.34, 3.65], [14.08, 6.75, 5.18], [0.13, 10.81, 1.58], [6.17, 6.31, 2.43], [3.78, 8.63, 8.56], [11.71, 4.84, 9.25], [6.0, 10.83, 2.65], [12.6, 6.92, 8.47], [6.83, 11.36, 10.03], [4.1, 13.38, 9.15], [12.17, 13.2, 13.26], [10.64, 5.4, 5.75], [13.79, 7.68, 3.04], [3.8, 11.35, 12.36], [4.89, 2.53, 4.33]], "Si": [[11.74, 13.66, 8.3], [13.12, 14.03, 11.36], [6.06, 11.73, 12.16], [9.3, 1.45, 1.87], [7.68, 9.62, 11.22], [3.76, 10.4, 5.41], [13.93, 13.83, 14.62], [3.1, 2.58, 2.92], [12.12, 1.38, 1.87], [4.17, 3.98, 7.92], [0.32, 2.25, 3.47], [6.2, 1.53, 2.77], [10.19, 11.69, 6.17]]}}, "density": {"method": "The volume that VASP's r²SCAN+rVV10 gave after the learned potential's quench.", "known_error": "It was about 4% under the measured density in 32 chalcogenide glasses and films.", "g_per_cm3": 3.8}, "thermal_conductivity": {"method": "Calculated by the harmonic theory of Allen and Feldman, in r²SCAN+rVV10 without spin, by our plane-wave PAW DFT code. That relaxed the cell's atoms again at its volume, to 0.003 eV/Å, and found its force constants by perturbation theory, at 300 eV and Γ. They were interpolated to 4×4×4 wavevectors, with the long-ranged forces of the Born charges. A mode's diffusivity sums its couplings to the others by the heat flux, and we gave that sum's delta function a Gaussian's standard deviation of 0.38 meV, which is four spacings of the lower half of the modes. The modes have Bose–Einstein statistics, and the structure is frozen at every temperature. Anharmonicity, the long free paths of sound waves, any electrons' heat and a film's interfaces are left out.", "known_error": "It usually reads low, and it failed its check on changes. For about 35 chalcogenide glasses and films at room temperature, it gave a median of about 0.75 of the measured value, and 0.6 to 1.15 for eight in ten. Most bulk selenides read about 0.7, as did Ge₂Sb₂Te₅, the best-measured film, while one laboratory's films and two Te-rich glasses mostly read high. It followed the changes among bulk Ge–Ga–Se glasses, but among like tellurides it did worse than assuming none. Other temperatures are unchecked, and many such glasses soften or crystallise below 600 K.", "at_300_k_w_per_m_k": 0.13, "along_x_y_and_z_at_300_k_w_per_m_k": [0.166, 0.118, 0.105], "by_temperature_w_per_m_k": {"100 K": 0.116, "150 K": 0.123, "200 K": 0.126, "250 K": 0.129, "300 K": 0.13, "400 K": 0.131, "500 K": 0.132, "600 K": 0.133}}, "dielectric_response": {"method": "Perturbation theory in r²SCAN+rVV10 by our DFT code, on one shifted k-point, with the ions' part from the harmonic modes at Γ. One soft mode can dominate that part in a cell.", "known_error": "These weren't checked against measurements, and defect levels in a quenched cell's gap can inflate them. In 99 chalcogenide cells the electronic constant was a median 6% above that of a method in VASP, and the static one 9%.", "electronic_dielectric_constant": 6.04, "static_dielectric_constant": 7.22, "mean_born_charges_e": {"Se": -0.33, "Si": 2.23}}, "run_times": ["r²SCAN+rVV10 relaxation, perturbation theory with a field and Allen–Feldman sums in our DFT code (100 atoms): 1,134 s on 16 vCPUs (AMD EPYC)."]}